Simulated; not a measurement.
{"formula": "TiV3Al2", "space_group": "P4/nmm", "property": "plasma frequency and Fermi velocity", "method": {"name": "r²SCAN", "program": "The DFT code and BoltzTraP2 26.3.1", "known_error": "In our tests on 28 metals, its plasma frequencies missed the measured ones by 13% in the median and were mostly too high, most of all in the magnets Fe and FeSn, at 1.7 and 2.6 times the measured."}, "notes": ["BoltzTraP2 interpolated the bands from 396 irreducible k-points. The sums over the Fermi surface are at 300 K, without spin–orbit coupling. The plasma frequency is Drude's, unscreened. All electrons are taken to have one mean free path λ, which isn't calculated. Correlations that make electrons heavier are left out.", "These are the figures of the magnetic order that is given, and can change much with that order.", "The remaining notes are on the crystal's structure and ground state.", "r²SCAN can give a metal moments that are too large, or that the real one lacks, and can choose the wrong order.", "r²SCAN's large moments on V made several metals' volumes over 5% too large in our tests."], "structure": {"origin_choice": 2, "cell": {"a": 4.487, "c": 8.996}, "sites": [["Ti", "2c", 0.25, 0.25, 0.1739], ["V", "2c", 0.25, 0.25, 0.8198], ["V", "4f", 0.75, 0.25, 0.3283], ["Al", "2a", 0.75, 0.25, 0], ["Al", "2c", 0.25, 0.25, 0.5045]], "relaxed_in": "r²SCAN", "starting_structure": "a calculated one from the Alexandria database"}, "values": {"plasma_frequency_eV": 2.58, "rms_fermi_velocity_1e5_m_per_s": 2.77, "resistivity_times_mean_free_path_1e-16_ohm_m2": 22.5, "lowest_plasma_frequency_eV": 0.51, "highest_plasma_frequency_eV": 3.14, "resistivity_times_mean_free_path_along_best_axis_1e-16_ohm_m2": 15.3, "resistivity_times_mean_free_path_along_worst_axis_1e-16_ohm_m2": 360}, "ground_state": {"method": "r²SCAN", "program": "dft", "energy_above_hull_meV_per_atom": 85, "magnetic_order": "antiferromagnetic"}, "notes_on_the_results": {"notes": ["The plasma frequency is 3.14 eV in the ab plane and 0.51 along c, with a root mean square of 2.58. On their own k-mesh, these sums have 0.50 states per eV and atom at the Fermi level.", "The resistivity times λ is 15.3 × 10⁻¹⁶ Ω m² in the ab plane and 360 along c, with a harmonic mean of 22.5."]}, "run_times": {"this_property": ["r²SCAN single point with band energies, 7 runs (24 atoms, 256 k-points, spin-polarised): from 30 s (bands at 40 k-points) to 2.4 min (bands at 320 k-points) on 16 vCPUs (AMD EPYC), summing to 10 min.", "BoltzTraP2, band interpolation and Boltzmann transport, 4 runs (24 atoms, 36 bands): from 5 s (40 irreducible k-points) to 9 s (396 irreducible k-points) on 4 vCPUs (AMD EPYC), summing to 25 s.", "Together these used 2.7 vCPU-hours."]}}